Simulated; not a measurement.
{"formula": "Ta2NiRuSn2", "space_group": "I-42d", "property": "lattice thermal conductivity", "of": {"temperature_K": 300}, "method": {"name": "the phonons' Boltzmann equation with three-phonon, four-phonon and isotope scattering, and wave-like tunnelling between branches, on forces from r²SCAN", "program": "The DFT code, phono3py 4.13 and FourPhonon 1.3, with our own scripts for the force constants", "known_error": "In our test of r²SCAN near 300 K on 44 crystals that are bonded in three dimensions, it lay typically 13% above single crystals' measured values and 50% above polycrystals', and one in ten was off by a factor of 2."}, "notes": ["The conductivity is a mean over directions, for the perfect lattice as it is at 0 K, whether or not that survives to this temperature.", "The force constants were fitted to the forces in 118 randomly displaced supercells, with Born charges found by perturbation theory with r²SCAN.", "The strongest bonds set the cubic forces' share, which says little of a loosely held atom.", "The carriers' medians are weighted by the heat that each mode carries, and that of the free path needn't be the product of the other two. These medians follow whichever modes still carry the heat, so more scattering can raise them.", "Branches are counted from the lowest at each wavevector.", "The phonons' mesh has 810 wavevectors, and a listed mode's share of the heat is that of all its equivalent wavevectors together. The modes nearest Γ also stand for the longer waves that the mesh misses, so their shares, and those of the lowest frequencies, depend on the mesh.", "Tunnelling between branches is in the conductivity, and is left out of the shares of the heat and of the medians.", "The crystal is taken as perfectly ordered, and any mixing of its elements on one kind of site, as in a solid solution, would usually lower the conductivity, and greatly if their masses differ widely.", "Wavevectors q are in the reciprocal axes of the conventional cell.", "The values leave out spin–orbit coupling.", "The remaining notes are on the crystal's structure and ground state.", "In an intermetallic compound, boride, carbide or silicide of a transition metal, the gap in r²SCAN can be too wide as well as too narrow."], "values": {"conductivity_W_per_m_K": 13, "conductivity_by_axis_W_per_m_K": {"a": 13, "b": 13, "c": 12}, "isotopically_pure_conductivity_W_per_m_K": 13, "conductivity_in_100_nm_grains_W_per_m_K": 6.6, "conductivity_by_axis_within_one_100_nm_grain_W_per_m_K": {"a": 6.8, "b": 6.8, "c": 6.1}, "frequency_below_which_heat_is_carried_in_100_nm_grains_cm-1": {"50%": 78, "90%": 153}, "percent_of_heat_by_the_lowest_three_branches_in_100_nm_grains": 60, "lattice_thermal_diffusivity_mm2_per_s": 6.0, "isochoric_heat_capacity_MJ_per_m3_K": 2.09, "heat_carriers": {"median_free_path_nm": 95, "median_speed_km_per_s": 2.6, "median_lifetime_ps": 29, "percent_of_heat_capacity_that_carries_half_the_heat": 1.2}, "frequency_below_which_heat_is_carried_cm-1": {"50%": 55, "90%": 122}, "percent_of_heat_by_frequency_cm-1": {"0 to 20": 6, "20 to 40": 22, "40 to 60": 26, "60 to 80": 16, "80 to 100": 12, "100 to 120": 6, "120 to 140": 3, "140 to 160": 3, "over 160": 4}, "percent_of_heat_by_branch": {"1": 23, "2": 24, "3": 29, "4": 4, "5": 2, "6": 1, "7 to 36": 16}, "modes_that_carry_the_most_heat": [{"branch": 3, "at": "q = (1/9, 0, 1/5)", "equivalent_wavevectors": 8, "frequency_cm-1": 40, "speed_km_per_s": 4.8, "lifetime_ps": 95, "percent_of_heat": 5.1}, {"branch": 3, "at": "q = (1/9, 0, 0)", "equivalent_wavevectors": 4, "frequency_cm-1": 30, "speed_km_per_s": 4.9, "lifetime_ps": 140, "percent_of_heat": 4.8}, {"branch": 3, "at": "q = (1/9, 1/9, 1/5)", "equivalent_wavevectors": 8, "frequency_cm-1": 50, "speed_km_per_s": 4.7, "lifetime_ps": 72, "percent_of_heat": 3.4}, {"branch": 3, "at": "q = (1/9, 1/9, 0)", "equivalent_wavevectors": 4, "frequency_cm-1": 43, "speed_km_per_s": 4.8, "lifetime_ps": 87, "percent_of_heat": 2.4}, {"branch": 3, "at": "q = (0, 0, 1/5)", "equivalent_wavevectors": 2, "frequency_cm-1": 27, "speed_km_per_s": 4.9, "lifetime_ps": 140, "percent_of_heat": 2.1}, {"branch": 1, "at": "q = (1/9, 0, 0)", "equivalent_wavevectors": 4, "frequency_cm-1": 16, "speed_km_per_s": 2.6, "lifetime_ps": 200, "percent_of_heat": 2.0}, {"branch": 2, "at": "q = (1/9, 0, 0)", "equivalent_wavevectors": 4, "frequency_cm-1": 17, "speed_km_per_s": 2.6, "lifetime_ps": 190, "percent_of_heat": 1.8}, {"branch": 2, "at": "q = (1/9, 0, 1/5)", "equivalent_wavevectors": 8, "frequency_cm-1": 22, "speed_km_per_s": 2.7, "lifetime_ps": 99, "percent_of_heat": 1.6}], "heat_capacity_weighted_anharmonic_linewidth_percent_of_frequency": 0.63, "cubic_forces_at_classical_thermal_displacements_percent_of_harmonic": 12, "four_phonon_percent_of_heat_carrying_phonons_scattering": 2, "tunnelling_percent_of_conductivity": 2}, "structure": {"cell": {"a": 6.077, "c": 12.111}, "sites": [["Ta", "8d", 0.2524, 0.25, 0.125], ["Ni", "4a", 0, 0, 0], ["Ru", "4b", 0, 0, 0.5], ["Sn", "8d", 0.7621, 0.25, 0.125]], "relaxed_in": "r²SCAN", "starting_structure": "a calculated one from the Open Quantum Materials Database"}, "ground_state": {"method": "r²SCAN", "program": "dft", "energy_above_hull_meV_per_atom": 0, "magnetic_order": "none"}, "notes_on_the_results": {"notes": ["The conductivity would be 2% higher without four-phonon scattering, and unchanged in the relaxation-time approximation.", "Our own correction for the longest sound waves, which phono3py's mesh samples poorly, gives 11% of the conductivity.", "The grains' walls are taken to scatter every phonon. The conductivity in grains includes 0.26 W/(m K) of tunnelling, which was calculated again with the walls' scattering added to the modes' widths. The values by axis within one grain include tunnelling.", "By the fitted force constants, the lowest optical mode at Γ is 84 cm⁻¹, with 64% of its kinetic energy on Ta and 36% on Sn; and the lowest mode of the waves that double the cell, at the zone-boundary point q = (0, 0, 1), is 66 cm⁻¹, moving the atoms mostly perpendicular to c, with 48% of its kinetic energy on Ta, 35% on Sn and 11% on Ru. A mode can be low because its atoms are heavy, so these shares needn't show which atom is held most loosely.", "A separate calculation of its harmonic spectrum, by frozen waves, found no imaginary mode at its own wavevectors."]}, "run_times": {"this_property": ["Drawing of randomly displaced supercells: 2 s on 4 vCPUs (Intel Xeon).", "r²SCAN single point, 122 runs: from 22 s (36 atoms, 32 k-points) to 96 s (60 atoms, 60 k-points) on 16 vCPUs, summing to 92 min.", "r²SCAN DFPT permittivity and Born charges with their ground state (12 atoms, 200 k-points, further k-points of its own for the field's response): 42 s on 16 vCPUs (AMD EPYC).", "phono3py and FourPhonon, phonon Boltzmann transport with three-phonon scattering and randomly sampled four-phonon processes, after a fit of force constants to given forces (12 atoms, 810 three-phonon q-points): 3.9 min on 16 vCPUs (AMD EPYC).", "Together these used 26 vCPU-hours."]}}